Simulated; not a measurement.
{"formula": "Pb2NbO2(SeO3)2Cl", "space_group": "P2_1", "property": "each d shell's own U and V, and the gap and moments with them", "method": {"name": "linear response for U and V, starting from the crystal as relaxed in r²SCAN", "program": "dft", "settings": {"element": "Nb"}, "run_in": "PBEsol+U+V", "as_run": ["The DFT code calculated U and V by linear response in PBEsol, without spin and with no atom moved, and repeated that until they were self-consistent."], "by_quantity": ["band gap: PBEsol with its own U and V"], "in_general": "U, the repulsion within a d shell, and V, that with the ligands' p shells, come from their occupations' response to shifted levels, self-consistently in PBEsol, on the ground state's structure and magnetic order. A U belongs to its functional and orbitals, here the 2+ ions'. Gaps missed measured ones by 0.7 eV on average. A 3d oxide's valence top can be falsely O p, as in LiCoO₂. The DFT code calculates the states, their responses and each U and V. Our own scripts take means, gaps and orbitals' shares from its outputs, and the middle of any V that it gives only as a range.", "caveats": ["U and V are calculated, but the orbitals on which they act were chosen here partly for giving gaps nearer to some measured ones, perhaps including this crystal's."]}, "notes": ["The DFT code calculated U and V by linear response in PBEsol, without spin and with no atom moved, and repeated that until they were self-consistent."], "structure": {"cell": {"a": 8.656, "b": 5.429, "c": 10.803, "beta": 112.31}, "sites": [["Pb", "2a", 0.1837, 0, 0.202], ["Pb", "2a", 0.3122, 0.4523, 0.5213], ["Nb", "2a", 0.342, 0.4465, 0.9302], ["Se", "2a", 0.1142, 0.9479, 0.7932], ["Se", "2a", 0.483, 0.4443, 0.2715], ["Cl", "2a", 0.1421, 0.9306, 0.4523], ["O", "2a", 0.0918, 0.3998, 0.2654], ["O", "2a", 0.1262, 0.2184, 0.8807], ["O", "2a", 0.1759, 0.7344, 0.923], ["O", "2a", 0.3185, 0.3815, 0.1267], ["O", "2a", 0.3289, 0.505, 0.7648], ["O", "2a", 0.421, 0.6967, 0.3339], ["O", "2a", 0.4383, 0.2198, 0.3672], ["O", "2a", 0.4695, 0.1415, 0.9637]], "relaxed_in": "r²SCAN", "starting_structure": "a measured one from the Crystallography Open Database"}, "values": {"mean_U_by_linear_response_in_eV": 4.35, "mean_V_to_the_ligands_by_linear_response_in_eV": 1.2, "band_gap_by_PBEsol+U+V_in_eV": 3.33, "largest_moment_of_an_atom_by_PBEsol+U+V_in_μB": 0, "d_share_of_the_valence-band_top_by_PBEsol+U+V_in_%": 1}, "notes_on_the_results": {"notes": ["U: Nb 4.35 eV. V: Nb–O 1.35 eV at 1.78 Å and 1.02 eV at 2.24 Å, with 1.08 to 1.31 eV at lengths between.", "Raising the d levels of one Nb atom drives electrons out of its shell at 0.383 per eV with the potential held, and at 0.157 once the other electrons have responded. U is roughly the difference of those two rates' reciprocals.", "Occupations of the natural d orbitals, out of 1: Nb, 2.81 electrons, 0.35, 0.31, 0.27 × 2, 0.20 of each spin.", "Band gap: U and V give 3.33 eV, the same U alone gives 3.04 eV, and plain PBEsol gives 2.40 eV.", "Within 0.3 eV of the k-mesh's band edges, the valence band is 57% O p, 18% Cl p, 4% Se p and 20% other orbitals, and the conduction band 79% Nb d, 7% Se p and 6% O p. Here d is counted on the 2+ ions' orbitals, and the other orbitals are all the rest, such as s bands and the other cations' empty shells."]}, "run_times": {"this_calculation": ["PBEsol+U+V self-consistent Hubbard parameters by DFPT with ground states and bands (28 atoms, 9 k-points, 9-point q-mesh): 16 min on 32 vCPUs (AMD EPYC)."]}}